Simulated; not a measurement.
{"formula": "C5H5BF3NO", "space_group": "P-1", "property": "band gap", "method": {"name": "HSE06, without phonons or spin–orbit coupling, but for the values that name the coupling", "program": "dft", "known_error": ""}, "notes": ["Coordinates of k are in the reciprocal axes of the conventional cell."], "values": {"band_gap_eV": 3.43, "gap_type": "indirect", "valence_top_at": "zone-boundary point k = (0.5, 0, −0.5)", "conduction_bottom_at": "zone-boundary point k = (0, 0.5, −0.5)", "least_direct_gap_eV": 3.84, "least_direct_gap_at": "zone-boundary point k = (0.5, 0, 0)", "band_gap_with_spin_orbit_eV": 3.43}, "structure": {"cell": {"a": 4.496, "b": 7.669, "c": 8.907, "alpha": 97.14, "beta": 93.4, "gamma": 95.02}, "sites": [["C", "2i", 0.0142, 0.196, 0.2817], ["C", "2i", 0.1294, 0.7045, 0.6048], ["C", "2i", 0.1942, 0.0617, 0.2985], ["C", "2i", 0.2324, 0.6117, 0.8294], ["C", "2i", 0.2842, 0.5849, 0.6749], ["H", "2i", 0.0227, 0.2141, 0.0449], ["H", "2i", 0.1143, 0.7203, 0.4859], ["H", "2i", 0.2375, 0.0264, 0.412], ["H", "2i", 0.3089, 0.5433, 0.9208], ["H", "2i", 0.4181, 0.4869, 0.6242], ["B", "2i", 0.4839, 0.8215, 0.2083], ["O", "2i", 0.3134, 0.9801, 0.1869], ["N", "2i", 0.0565, 0.7424, 0.8542], ["F", "2i", 0.28, 0.6728, 0.1835], ["F", "2i", 0.3071, 0.1835, 0.8996], ["F", "2i", 0.3804, 0.1583, 0.6455]], "relaxed_in": "r²SCAN+rVV10", "starting_structure": "a measured one from the Crystallography Open Database"}, "ground_state": {"method": "r²SCAN+rVV10", "program": "dft", "energy_above_hull_meV_per_atom": 218, "band_gap_eV": 2.71, "magnetic_order": "none"}, "notes_on_the_results": {"notes": ["Spin–orbit coupling doesn't change the gap in r²SCAN on this structure, and so is taken not to change HSE06's.", "The remaining notes are on the crystal's structure and ground state.", "Its volume ends 7% smaller than in the measured structure from which it began. The calculation leaves out thermal and zero-point expansion."]}, "run_times": {"this_property": ["HSE06 single point with band energies (32 atoms, 36 k-points, bands at 4 k-points): 23 s on 16 vCPUs (AMD EPYC).", "r²SCAN single point, 2 runs (32 atoms): 7 s (36 k-points) and 12 s (140 k-points) on 16 vCPUs (AMD EPYC).", "r²SCAN single point with band energies, 3 runs (32 atoms, 36 k-points): from 7 s (bands at 15 k-points) to 11 s (bands at 66 k-points) on 16 vCPUs (AMD EPYC), summing to 29 s.", "r²SCAN+SOC single point with band energies (32 atoms, 36 k-points, with a search for the band edges over many further k-points): 17 s on 16 vCPUs (AMD EPYC).", "Together these used 23 vCPU-minutes.", "Of these, the runs added for a study of the band edges with spin–orbit coupling (methods run: r²SCAN, r²SCAN+SOC) used 17 vCPU-minutes.", "A calculation may also rest on runs that weren't added for it."]}}